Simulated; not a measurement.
{"step": "HfBr2* → HfBr* + Br*", "face": "HfN(100)", "about": "Part of a network of reactions for the thermal atomic layer deposition of HfN on itself. The slab was cut from the crystal at rev-vdW-DF2's lattice (a = 4.529 Å), and is 6.9 Å thick, with its lowest 50% of atoms held and Hf and N outermost. In rev-vdW-DF2 it had the lowest surface energy of 6 endings with the film's own formula, of 6 low-index faces that aren't polar, each in its smallest cell. In rev-vdW-DF2's tests of this slab with Cl, CO and an adatom, a finer k-mesh than the energies' moved an energy of adsorption by up to 0.02 eV (1.1%), a wider cell (where the site was the same) by 0.01 eV (0.6%), and more held layers by 0.07 eV (3.0%), where the percentages are of those energies' mean size. Its low work function can bring the program's warning of density in the vacuum, but 7.5 Å more vacuum moved the energies of NH₃, NH₂ and Br by at most 0.001 eV (0.1% of their binding). Vibrations are taken on a rigid slab, so by the reduced mass the stretch of a bond to one of its N, other than H's, can be a quarter or more too low.", "method": "Plane-wave PAW DFT in our DFT code. rev-vdW-DF2 made the structures and vibrations, from starts that learned potentials proposed, and r²SCAN+rVV10, optB88-vdW and RPBE are single points on those structures. optB88-vdW is close kin to rev-vdW-DF2, so their agreement shows little, and RPBE has no dispersion, so it binds large fragments too weakly. A star marks what is adsorbed. Each fragment is alone in its cell on a clean face, where a film that grows is crowded and rough. Energies are electronic, with no zero-point energy unless they say so. The slab is Hf40N40, with its lowest 40 atoms held, in a cell of 1.03 nm² by 22.5 Å, with a dipole correction. Its k-mesh is 2×2 shifted for structures and 3×3 for energies, which are extrapolated from a Gaussian smearing of 0.2 eV. Each energy had a search for lower electronic states. rev-vdW-DF2's also tested for a magnet, and the other methods have spin only where it found one. Wavenumbers are with the slab held still, so by the reduced mass the stretch of a bond to one of its atoms is too low, by up to about half where that atom is much the lighter. Reactants and products are each at their lowest found, and apart, from runs that aren't among those timed here. Atoms count as bonded within 1.22 times the sum of their covalent radii plus 0.1 Å, and hollows of different stacking aren't told apart.", "search": "The learned potential PET-MAD began 18 scans and 40 guesses with the bonds half made, and refined the lowest, which it also tried at 24 other places. Another learned potential climbed from 32 copies of the lowest tops. DFT tried 3 of the lowest paths, and a lower one may exist. Moves between sites and conformers are taken to be faster than the step. One calculator jumped between all these structures, which is the likely cause of any warning on its trajectory's energy.", "known_errors": ["Against 15 barriers of small molecules on Ru, Rh, Ir and NiAl, derived from measurements (three are those of functionals that match molecular beams, one of them RPBE), the mean absolute error was 0.41 eV (46% of the mean size) in rev-vdW-DF2, 0.50 (55%) in r²SCAN+rVV10, 0.35 (39%) in optB88-vdW and 0.16 (18%) in RPBE. On average rev-vdW-DF2 put the 7 from the gas 0.56 eV (77%) too low, the 5 splittings on the surface 0.29 eV (31%) too low and the 3 recombinations 0.28 eV (22%) too high. In rev-vdW-DF2, 29 differences between them of over 0.2 eV (0.87 on average) were 58% off, and 86% had the right sign. So rev-vdW-DF2 missed our pass mark (0.2 eV and 25%, with differences under 50% off and 85% right in sign). RPBE met it. Trends between faces are barely tested. No measured case had a halogen, a precursor or a large ligand, or was on Mo or a silicide.", "In all 26 whole reactions that were checked against tabulated enthalpies (of metal halides, carbonyls and RuO₄), all four methods put the way from the gaseous precursor to the film too far uphill, by a mean 1.6 to 1.9 eV a molecule (47% to 57% of the mean size). Their spread doesn't show this error, and how it's shared among the steps is unknown.", "A random 162 steps were searched again on PET-MAD alone, about three times as hard and from another seed. In rev-vdW-DF2 its top was over 0.1 eV lower (about 14% of a typical barrier) in 24, and that much higher in 11. Only 10 of the lower ones were converged saddles that lead to the products, and those were at most 0.5 eV lower.", "As a test of the program alone, VASP made r²SCAN+rVV10 single points on the same structures for 1099 steps of smaller fragments without spin. Its barriers differed from our DFT code's by a mean 0.004 eV (0.6% of their mean size), and by at most 0.03."], "outcome": "The top is a saddle that was converged on DFT's forces, with a negative curvature along its mode. DFT relaxations from its two sides gave the structures before and after it. Those could stop at 0.05 eV/Å, so either may be a shelf and no true minimum.", "top_above_the_reactants_eV": {"rev-vdW-DF2": 1.11, "r²SCAN+rVV10": 1.06, "optB88-vdW": 1.06, "RPBE": 1.09, "range": "0.05 eV, 5% of their mean size (0.05 eV without RPBE)"}, "reaction_energy_eV": {"rev-vdW-DF2": 0.88, "r²SCAN+rVV10": 0.7, "optB88-vdW": 0.81, "RPBE": 0.66, "range": "0.22 eV, 29% of their mean size (0.18 eV without RPBE)", "signs": "agree"}, "rates": {"about": "By transition-state theory, at kT/h over the highest in free energy of the top and the two sides, with no tunnelling, diffusion or count of equivalent paths. Where two fragments meet, a constant is per site, and is to be multiplied by both coverages. The adsorbate's atoms vibrate harmonically on a rigid slab, with imaginary modes and those under 50 cm⁻¹ raised to that, which understates the entropy of what is loosely bound.", "°C": [200, 300, 400], "forward": {"rev-vdW-DF2_zero_point_change_to_the_top_eV": -0.01, "rev-vdW-DF2_prefactor_over_the_top_at_300_°C_per_s": "3.7e+12", "log10_rate_constant_per_s": {"rev-vdW-DF2": [0.8, 2.9, 4.3], "r²SCAN+rVV10": [1.3, 3.3, 4.7], "optB88-vdW": [1.4, 3.4, 4.7], "RPBE": [1.1, 3.1, 4.5], "range": [0.6, 0.5, 0.4], "range_without_RPBE": [0.6, 0.5, 0.4]}}, "backward": {"rev-vdW-DF2_zero_point_change_to_the_top_eV": 0.0, "rev-vdW-DF2_prefactor_over_the_top_at_300_°C_per_s": "1.3e+12", "log10_rate_constant_per_s": {"rev-vdW-DF2": [9.7, 10.1, 10.4], "r²SCAN+rVV10": [8.3, 9.0, 9.5], "optB88-vdW": [9.5, 9.9, 10.3], "RPBE": [7.6, 8.4, 8.9], "range": [2.1, 1.7, 1.5], "range_without_RPBE": [1.4, 1.1, 0.9]}}}, "in_rev-vdW-DF2": {"apart": {"HfBr2*": "Hf to 4 Hf and 1 N; Br to 1 Hf (×2)", "HfBr*": "Hf to 4 Hf and 1 N; Br to 1 Hf", "Br*": "Br to 1 Hf"}, "along_the_path": {"before": {"eV_against_the_top_on_the_structures_mesh": -1.07, "parting_Hf1–Br2_Å": 2.59, "bonded": "Hf to 4 Hf and 1 N; Br to 1 Hf (×2)"}, "top": {"eV_against_the_top_on_the_structures_mesh": 0.0, "parting_Hf1–Br2_Å": 4.15, "bonded": "Hf to 4 Hf and 1 N; Br to 1 Hf (×2)"}, "after": {"eV_against_the_top_on_the_structures_mesh": -0.01, "parting_Hf1–Br2_Å": 4.57, "bonded": "Hf to 4 Hf and 1 N; Br to 1 Hf (×2)"}}, "at_the_top": {"bonds_to_the_slab_Å": {"Hf1–N(s)": [2.08], "Hf1–Hf(s)": [3.06, 3.09, 3.1, 3.11], "Br2–Hf(s)": [2.71], "Br3–Hf(s)": [2.83]}, "own_bonds_Å": {"Hf1–Br3": 2.6}, "bader_charge_e": -0.62, "bader_charges_e": {"Hf1": 0.73, "Br2": -0.69, "Br3": -0.65}, "work_function_eV": {"clean": 2.87, "with_it": 3.62}, "d_band_centre_of_the_bonded_atoms_when_clean_eV": 1.44, "moment_of_the_cell_μB": 0.3, "largest_move_of_a_slab_atom_Å": 0.16, "wavenumbers_cm-1": "26i 46 56 61 75 94 141 144 187", "structure_Å": "Hf1 0.00 0.00 2.03; Br2 -4.11 0.32 2.54; Br3 2.22 -1.11 2.80; Hf(s) 1.04 2.09 -0.03; Hf(s) 2.09 -1.00 -0.03; Hf(s) -2.07 1.04 -0.02; Hf(s) -1.00 -2.02 -0.04; N(s) 0.02 0.04 -0.06; Hf(s) -5.02 0.04 0.00"}}, "run_times": ["a search for a fragment's poses with the learned potential PET-MAD (83 atoms): 464 s on 16 vCPUs (Intel Xeon).", "a search for a step's saddles with the learned potential PET-MAD (83 atoms): 1,131 s on 16 vCPUs (Intel Xeon).", "rev-vdW-DF2 search for a saddle and its ends in our DFT code, with the learned potential PET-MAD choosing the steps, 2 runs (83 atoms): 1,420 to 2,433 s each on 16 vCPUs (Intel Xeon).", "rev-vdW-DF2 relaxation of a slab in our DFT code (80 atoms): 41 s on 16 vCPUs (AMD EPYC).", "rev-vdW-DF2 single point on a slab in our DFT code, with a search for lower electronic states, 3 runs (80 to 83 atoms): 29 to 980 s each on 16 vCPUs (AMD EPYC).", "r²SCAN+rVV10 single point on a slab in our DFT code, with a search for lower electronic states, 2 runs (80 to 83 atoms): 399 to 3,987 s each on 16 vCPUs (Intel Xeon).", "optB88-vdW single point on a slab in our DFT code, with a search for lower electronic states, 2 runs (80 to 83 atoms): 164 to 731 s each on 16 vCPUs (AMD EPYC, Intel Xeon).", "RPBE single point on a slab in our DFT code, with a search for lower electronic states, 2 runs (80 to 83 atoms): 51 to 470 s each on 16 vCPUs (AMD EPYC, Intel Xeon).", "searches for saddles and their ends with a learned potential, and not DFT (83 atoms): 8 s on one shared H100.", "rev-vdW-DF2 force constants of an adsorbate by finite differences in our DFT code (83 atoms): 1,019 s on 16 vCPUs (Intel Xeon)."]}